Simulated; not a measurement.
{"formula": "PoI", "space_group": "C2/m", "property": "relaxed structure and formation energy", "method": {"name": "r²SCAN+rVV10", "program": "our DFT code", "known_error": "On crystals of molecules or chains in our tests, it missed measured formation enthalpies by 0.07 eV per atom and volumes by 3% on average."}, "notes": ["A learned potential took the relaxation's first steps, and DFT finished it. No distortion of lower symmetry was looked for, except any that an order of spins or orbitals brings, so the crystal may be unstable against one.", "The values with spin–orbit coupling rest on a further run, with no atom moved. All the others leave it out. In our tests on six compounds, our DFT code and VASP differed by 0.01 eV per atom on average in the coupling's effect on the formation energy.", "The hull is built from a list of measured and predicted phases of these elements, in the same method. Most of those were relaxed by a learned potential and then loosely by DFT, which in a few left the potential's cell as it was.", "Without spin–orbit coupling, which lowers free atoms of Tl, Pb, Bi and Po, the cohesive energy is too high.", "The density takes Po's mass number as 209.", "A label such as Po1 counts that element's sites, in the structure's order.", "Nearly all the compounds of Po from which the hull is built are copies of like elements' compounds, so a missing competing phase is likelier than usual.", "Polonium has no stable isotope, so this crystal is radioactive.", "Its two gaps alone don't show whether spin–orbit coupling has inverted the bands.", "Without spin–orbit coupling, the gap in r²SCAN+rVV10 of a compound of Pb, Bi or Po can be far wider than the real one, as it is in PbTe and Bi₂Te₃.", "With spin–orbit coupling a gap in r²SCAN+rVV10 is usually too narrow, unless the bands are inverted, so it needn't be nearer the real one than the gap without."], "caution": "Some of these results are doubtful; see the notes after them.", "values": {"formation_energy_eV_per_atom": -0.152, "energy_above_hull_meV_per_atom": 12, "cohesive_energy_eV_per_atom": 2.1, "band_gap_eV": 0.69, "gap_is_direct": false, "least_direct_gap_eV": 1.02, "density_g_per_cm3": 6.8, "volume_Å3_per_atom": 41.04, "magnetic_order": "none", "formation_energy_with_spin_orbit_eV_per_atom": -0.126, "band_gap_with_spin_orbit_eV": 0.36, "least_direct_gap_with_spin_orbit_eV": 0.42, "dimensions_of_bonding": 1, "is_polar": false, "nearest_neighbours_Å": {"Po–I": 2.89, "Po–Po": 3.08}, "neighbours": {"Po1": "3 Po (2 at 3.08 and 1 at 3.38 Å) and 2 I at 3.19 Å", "Po2": "1 I at 2.89 Å and 3 Po (2 at 3.08 and 1 at 3.38 Å) [2 more I at 4.05 Å]", "I1": "1 Po at 2.89 Å", "I2": "2 Po at 3.19 Å (86° apart)"}, "lowest_mixture_of_other_formulas": [{"formula": "Po2I", "space_group": "Pnma", "share_of_atoms": 0.643, "formation_energy_eV_per_atom": -0.126, "structure_is_by_analogy": true}, {"formula": "PoI4", "space_group": "C2/c", "share_of_atoms": 0.357, "formation_energy_eV_per_atom": -0.23, "structure_is_by_analogy": true}], "energy_above_that_mixture_meV_per_atom": 12}, "structure": {"cell": {"a": 15.79, "b": 4.347, "c": 12.685, "beta": 131.05}, "sites": [["Po", "4i", 0.1095, 0, 0.3125], ["Po", "4i", 0.2366, 0, 0.6543], ["I", "4i", 0.3374, 0, 0.9438], ["I", "4i", 0.4616, 0, 0.3132]], "relaxed_in": "r²SCAN+rVV10", "before_relaxation": {"source": "a guess, made by putting other elements into another crystal's structure, with its cell estimated from like compounds, by learned potentials and a fit to DFT's volumes", "space_group": "C2/m", "cell": {"a": 16.214, "b": 4.407, "c": 12.784, "beta": 129.16}, "sites": [["Po", "4i", 0.1257, 0, 0.3224], ["Po", "4i", 0.2304, 0, 0.6439], ["I", "4i", 0.323, 0, 0.9241], ["I", "4i", 0.4819, 0, 0.3202]]}}, "notes_on_the_results": {"notes": ["With a gap as narrow as this crystal's, r²SCAN+rVV10 can put the wrong valley lowest, as it does in Ge.", "The strongest bonds, judged by their lengths, form chains, and the shortest contact between those is I–I at 3.71 Å.", "The formation energy is relative to simple cubic Po and solid I₂.", "Another structure of this formula, one built by analogy with a form of TeI, in space group P-1, lies 19 meV per atom above the crystal.", "No moments survive from a start with parallel spins.", "The band gap is indirect, from a point near k = (0, 0.03, 0.5) to the zone-boundary point k = (1, 0, −1). The least direct gap lies at the zone-boundary point k = (1, 0, −1). Here k is in the reciprocal axes of the conventional cell."]}, "run_times": {"relaxation_and_ground_state": ["The learned potential PET-MAD, first guess at the structure, which DFT may not use (8 atoms): 12 s on 4 vCPUs (AMD EPYC).", "Our DFT code, r²SCAN+rVV10 single point, 2 runs (8 atoms): 36 s (40 k-points) and 97 s (30 k-points, spin-polarised) on 4 vCPUs (Intel Xeon).", "Our DFT code, r²SCAN+rVV10 relaxation, unconverged (8 atoms, 81 k-points, 30 steps): 7.0 min on 16 vCPUs (Intel Xeon).", "Our DFT code, r²SCAN+rVV10 relaxation, 2 runs (8 atoms): 29 s (81 k-points, 2 steps) and 2.3 min (120 k-points, 12 steps) on 16 vCPUs (Intel Xeon).", "Our DFT code, r²SCAN+rVV10 single point with band energies (8 atoms, 81 k-points, bands at 133 k-points): 38 s on 16 vCPUs (Intel Xeon).", "Our DFT code, r²SCAN+rVV10 single point with band energies, 2 runs (8 atoms, 81 k-points): 50 s (bands at 17 k-points) and 75 s (bands at 20 k-points) on 4 vCPUs (Intel Xeon).", "Our DFT code, r²SCAN+rVV10+SOC single point with band energies, 2 runs (8 atoms, 40 k-points): 43 s (bands at 13 k-points) and 14 min (with a search for the band edges over many further k-points) on 16 vCPUs.", "Together these used 7.1 vCPU-hours."]}}